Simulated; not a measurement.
{"conductor": "W (bcc)", "boundary": "Σ31 (651)[-111] symmetric tilt boundary", "disorientation_deg": 17.9, "series": ["The resistance of grain boundaries in W (bcc): symmetric tilt about [-111]", "The resistance of the Σ31 (651)[-111] symmetric tilt boundary in cubic conductors"], "method": "Landauer transmission at zero bias between two semi-infinite perfect crystals, from plane-wave PAW DFT in our DFT code, in r²SCAN, PBEsol, LAK (the meta-GGA of Lebeda, Aschebrock and Kümmel) and PBEsol+SOC (with spin–orbit coupling), all on one structure. The junction's potential comes from a slab of 136 atoms, with about 15 Å or more of each crystal, k-points that span 38 Å or more, a Gaussian smearing of 0.1 eV and no search for lower electronic states. Each crystal's potential comes from a bulk run of its own. The plane waves fade out smoothly around 330 eV in r²SCAN, 330 eV in PBEsol, 570 eV in LAK and 330 eV in PBEsol+SOC. The conductance per area, G, is averaged over the electrons' energies at 300 K, with the atoms at rest, and is summed over 1,030 inequivalent k-points in r²SCAN, which the program refined. With G₁ and G₂ the perfect crystals' ballistic conductances, the specific resistance is 1/G − (1/G₁ + 1/G₂)/2, a formula that takes the arriving electrons' directions to be randomised. 1 fΩ m² is 10⁻¹⁵ Ω m². In r²SCAN, PBEsol, LAK and PBEsol+SOC we left out the program's second self-consistent run, at 300 K and on refined k-points.", "structure_found_by": "The clean boundary is flat, ordered and at 0 K. 3,402 trials on interatomic potentials, ranked by the learned potential PET-MAD, proposed its forms. r²SCAN relaxed the best in a periodic bicrystal, whose boundaries are about 13 Å apart, and this is the lowest that ended soundly, or the simplest that ties with it. It was then set between two perfect crystals at r²SCAN's lattice, which were held at the offset of that bicrystal's grains, and r²SCAN relaxed the 25 Å between them again, in a slab with about 7 Å or more of each.", "tests": "On 15 ordered grain boundaries in 11 conductors, 25 Å of each crystal in the slab changed the resistance by at most 0.5%. Relaxing a region about 10 Å thicker around each of those boundaries changed its resistance by at most 2%. As a second code, SIESTA with TBtrans repeated 200 of our smaller ordered boundaries in PBEsol, on the same structures and by the same formula. Of those, 95 had a guest, and 183 were drawn at random. It gave no result on 2 more. Our DFT code's whole resistance differed from SIESTA's by a median 1.3%, and by at most 20%.", "lab_check": "This method missed its lab check. As a share of what measured polycrystals show for each boundary crossed, which is itself uncertain by up to twofold, the median resistance of clean coincidence boundaries was about 90% in Al, 20% in Cu and 20% in Ni. Against less certain measurements it was about 50% in Au and 80% in Mo. Aluminium's coherent twin resisted 9 times as much as in its one measurement, in each of two programs. Earlier studies by this method missed too, as real boundaries in bulk metals resisted more than the calculated ones.", "doubts": ["Some of these results are doubtful; see the notes after them."], "results": {"r²SCAN": {"specific_resistance_fOhm_m2": 1.11, "conductance_per_fOhm_m2": 0.4282, "perfect_crystal's_ballistic_conductance_per_fOhm_m2": 0.814, "percent_of_channels_reflected": 47.4, "program's_estimate_of_the_k_sum's_error_in_the_conductance_percent": 0.8}, "PBEsol": {"specific_resistance_fOhm_m2": 1.0, "conductance_per_fOhm_m2": 0.472, "perfect_crystal's_ballistic_conductance_per_fOhm_m2": 0.898, "percent_of_channels_reflected": 47.4, "program's_estimate_of_the_k_sum's_error_in_the_conductance_percent": 0.8}, "LAK": {"specific_resistance_fOhm_m2": 1.36, "conductance_per_fOhm_m2": 0.3614, "perfect_crystal's_ballistic_conductance_per_fOhm_m2": 0.71, "percent_of_channels_reflected": 49.1, "program's_estimate_of_the_k_sum's_error_in_the_conductance_percent": 0.8}, "PBEsol+SOC": {"specific_resistance_fOhm_m2": 1.17, "conductance_per_fOhm_m2": 0.4033, "perfect_crystal's_ballistic_conductance_per_fOhm_m2": 0.762, "percent_of_channels_reflected": 47.1, "program's_estimate_of_the_k_sum's_error_in_the_conductance_percent": 0.9}}, "range_across_methods_as_percent_of_their_mean": 30.4, "resistivity_that_one_such_boundary_across_a_line_every_10_nm_would_add_uOhm_cm": {"r²SCAN": 11.1, "PBEsol": 10.0, "LAK": 13.6, "PBEsol+SOC": 11.7}, "copper_calculated_likewise": {"boundary": "Σ5 (210)[001] symmetric tilt boundary", "specific_resistance_fOhm_m2": {"r²SCAN": 0.142, "PBEsol": 0.14, "LAK": 0.146}, "this_boundary's_over_that": {"r²SCAN": 7.8, "PBEsol": 7.1, "LAK": 9.3}}, "the_boundary": {"about": "In r²SCAN, for the clean boundary in the periodic bicrystal. A bond joins atoms within 3.83 Å. An atom is disturbed if its neighbours lie, as a root mean square, over a tenth of the shortest bond from their places in either grain.", "lattice_constants_A": [3.169, 3.169, 3.169], "energy_J_m2": 2.353, "excess_volume_A3_per_A2": 0.26, "repeat's_area_A2": 39.5, "the_boundary's_plane_is": "a glide plane", "disturbed_atoms_per_nm2": 25.3, "net_bonds_missing_per_nm2": 5.1, "shortest_distances_A": {"bicrystal": {"W–W": 2.51}, "bulk": {"W–W": 2.74}}}, "its_electrons": {"method": "r²SCAN", "percent_reflected_at_0.15_eV_below_the_Fermi_level_at_it_and_0.15_eV_above": [46, 47, 51], "least_and_most_Bader_charge_e": {"between_the_crystals": {"W": [-0.14, 0.09]}, "in_the_lower_crystal": {"W": 0.02}}}, "structure": {"repeat_in_the_plane_A": [[2.7444, 0.0, 0.0], [-0.9148, 14.4064, 0.0]], "lower_crystal": {"fills_the_heights_below_A": 0.13, "vectors_A": [[2.7444, 0.0, 0.0], [-0.9148, 14.4064, 0.0], [-0.9148, 2.556, 0.4025]], "atoms_A": [["W", -0.229, 3.602, 6.369]]}, "atoms_between_A": [["W", -0.223, 8.478, 0.335], ["W", 1.601, 11.029, 0.728], ["W", 0.686, 13.583, 1.128], ["W", 0.68, 1.738, 1.532], ["W", -0.235, 4.297, 1.941], ["W", 1.596, 6.848, 2.353], ["W", 0.683, 9.395, 2.752], ["W", -0.223, 11.948, 3.142], ["W", 2.519, 0.109, 3.533], ["W", 1.597, 2.677, 3.943], ["W", 0.679, 5.236, 4.371], ["W", -0.231, 7.777, 4.79], ["W", 1.609, 10.314, 5.174], ["W", 0.694, 12.873, 5.533], ["W", 0.692, 1.042, 5.924], ["W", -0.245, 3.612, 6.353], ["W", 1.579, 6.158, 6.818], ["W", 0.684, 8.698, 7.235], ["W", -0.207, 11.236, 7.565], ["W", 1.631, 13.811, 7.899], ["W", 1.602, 1.989, 8.322], ["W", 0.624, 4.499, 8.794], ["W", -0.264, 7.105, 9.289], ["W", 1.626, 9.655, 9.688], ["W", 0.76, 12.2, 9.907], ["W", 0.781, 0.409, 10.23], ["W", 2.388, 2.784, 10.893], ["W", 1.425, 5.32, 11.14], ["W", 0.671, 8.124, 11.79], ["W", 1.762, 13.375, 12.104], ["W", -0.082, 10.786, 12.124], ["W", 0.376, 3.582, 13.351], ["W", 2.219, 6.172, 13.37], ["W", 1.129, 0.921, 13.684], ["W", 0.967, 12.524, 14.335], ["W", 1.931, 9.987, 14.582], ["W", 0.324, 7.612, 15.244], ["W", 1.218, 4.997, 15.568], ["W", 2.083, 2.452, 15.786], ["W", -0.721, 14.308, 16.185], ["W", 0.166, 11.702, 16.68], ["W", 1.145, 9.193, 17.152], ["W", 2.088, 6.607, 17.575], ["W", 0.25, 4.033, 17.91], ["W", 1.141, 1.495, 18.239], ["W", 1.122, 13.361, 18.656], ["W", -0.703, 10.815, 19.121], ["W", 0.234, 8.245, 19.55], ["W", 1.151, 5.67, 19.941], ["W", 2.067, 3.111, 20.301], ["W", 0.226, 0.574, 20.684], ["W", 0.222, 12.439, 21.104], ["W", 1.14, 9.88, 21.532], ["W", 2.061, 7.312, 21.942], ["W", 0.235, 4.745, 22.332], ["W", 1.141, 2.191, 22.723], ["W", 1.139, 14.051, 23.121], ["W", -0.693, 11.5, 23.534], ["W", 0.222, 8.941, 23.942], ["W", 1.143, 6.38, 24.346], ["W", 2.059, 3.826, 24.746], ["W", 0.235, 1.275, 25.139]], "upper_crystal": {"fills_the_heights_above_A": 25.344, "vectors_A": [[-2.7444, 0.0, 0.0], [0.9148, -14.4064, 0.0], [0.9148, -2.556, 0.4025]], "atoms_A": [["W", -0.686, 10.805, 19.106]]}}, "notes_on_the_results": {"doubts": ["In the transmission's longer slab r²SCAN leaves a force of 0.10 eV/Å on a relaxed atom."]}, "run_times": ["r²SCAN relaxation between two leads, in our DFT code (96 atoms): 19 s on one H100.", "r²SCAN transmission in our DFT code (136 atoms): 170 s on one H100.", "PBEsol transmission in our DFT code (136 atoms): 168 s on one H100.", "LAK transmission in our DFT code (136 atoms): 215 s on one H100.", "PBEsol+SOC transmission in our DFT code (136 atoms): 967 s on one H100."]}